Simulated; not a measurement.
{"material": "amorphous SiO₂/largely crystalline HfO₂ with an oxide layer of Lu", "family": "dipole layers between amorphous silica and largely crystalline hafnia", "design": {"dopant": "Lu", "codopant": null, "share": 50}, "added_cations_1e14_per_cm2": {"Lu": 7.26}, "method": "Learned potentials made this structure. NEP89 quenched the two films, and PET-MAD relaxed them, and then, with every mass set to 25 u, melted the middle of the stack at 5000 K, held it at 3200 K for 4.5 ps, cooled it to 1400 K in 9 ps and then to 100 K, and relaxed it. r²SCAN at 500 eV (PAW, Γ point, dipole correction) then relaxed it for up to 12 steps, towards 0.12 eV/Å. Atoms tagged 0 stayed where the potentials put them, and those tagged 2 moved as one body. The undoped stacks' and crystalline oxides' values were calculated beforehand in the DFT code, with the same PAW files. A threshold shift is the vacuum step of a blank, which is the same stack with a layer of HfO₂, less this stack's.", "check_against_measurements": "This method missed its check: for six elements, differences between mean shifts were 0.32 V off, where 0.25 was allowed and predicting no change gives 0.44. That supports a large change's direction, and not its size. The other quantities are unchecked. No measured shift was compared for Lu.", "limits": "There is no silicon channel, gate metal or fixed charge, and the layer was put at the interface by hand. The potentials have no explicit long-range electrostatics. PET-MAD's energies favour large dipoles more than r²SCAN's do, so it probably exaggerates differences between layers. The slab's free faces can set its gap. The melt's height is fixed by an assumed volume for each oxide, which the added thickness mostly repeats.", "note": "This is one small glass. Its step scatters from glass to glass by 0.6 to 1.2 V, depending on the layer, so only the mean of many is a prediction. A state's shares are as the DFT code divides it among the atoms, and another division would give other shares.", "zero_of_the_shifts": "The blank only adds HfO₂ to HfO₂, which should shift nothing, yet its vacuum step lies 0.26 ± 0.05 V from that of the stack with no layer, for an unknown cause. So the zero of these shifts is unsure by about that much, and those from the blank were mostly more negative than the measured ones. This layer's mean shift is negative from the blank and positive from the stack with no layer, so the calculation doesn't show which way it moves a threshold.", "threshold_shift_of_all_cells_V": {"mean": -0.252, "standard_error": 0.076, "cells": 128, "mean_from_the_stack_with_no_layer": 0.013}, "r2SCAN": {"vacuum_step_hafnia_less_silica_eV": -0.062, "slab_gap_eV": 4.21, "highest_filled_state_shares": {"Si": 0.0, "O": 0.95, "Hf": 0.05, "Lu": 0.0}, "lowest_empty_state_shares": {"Si": 0.24, "O": 0.67, "Hf": 0.05, "Lu": 0.05}, "threshold_shift_V": -1.466, "largest_force_left_eV_per_angstrom": 0.068, "dopants": {"Lu": {"effective_coordination_number": 5.05, "oxygen_bond_angstrom": 2.198, "share_of_its_oxygens_on_Si": 0.41, "share_of_its_oxygens_on_Hf": 0.63}}, "Si_O_Si_bridges": 41, "oxygens_on_one_Si": 14, "O_O_bonds": 0}, "structure_from_the_learned_potentials": {"cell_angstrom": [10.5, 10.5, 29.0], "elements": "Si O O O O O O O O O Si O Si O O Si Si Si O O O O Si O O O O O Si O O Si O O O Si Si O O O O O O O O Si O Si O O Si Si Si O Si Si Si Si O O Si O O Si O O O Si O O Si O O O Hf Hf Hf O O Hf Hf O O O O Hf O O O Hf O O Hf O O O Hf O O Hf Hf Hf O Hf O O O O Hf O Hf O O O Hf Hf O O O O Hf O Hf O Hf O O O O Hf O O O O O O O Hf O O O O Hf Hf Lu O Lu O O O O O O Lu O O Lu Lu O Lu O O Lu Lu", "tags": "10111111100010110000100100100100111111000100100010111111100011001100011121121111111122221112121212122121122122222111212221212212122211211121122211111111111111111111", "positions_angstrom": [[5.022, 5.633, 13.946], [1.604, 3.578, 8.566], [8.89, 1.59, 9.733], [0.896, 1.538, 10.24], [10.032, 3.512, 11.237], [8.306, 9.612, 9.712], [9.758, 1.136, 12.341], [5.81, 6.38, 12.755], [5.086, 0.25, 10.734], [5.848, 6.997, 8.929], [1.526, 3.075, 7.033], [8.261, 9.441, 5.302], [9.941, 1.881, 10.94], [1.726, 1.472, 6.968], [9.328, 8.061, 11.725], [0.383, 7.538, 11.482], [8.939, 3.014, 5.948], [4.393, 4.19, 6.975], [9.164, 0.213, 7.425], [5.529, 4.785, 5.917], [3.367, 1.765, 9.504], [5.599, 0.946, 6.13], [9.341, 0.075, 5.807], [0.54, 5.919, 11.441], [7.541, 5.536, 7.486], [2.897, 3.779, 6.369], [0.782, 5.964, 20.307], [0.413, 10.182, 5.545], [8.28, 0.438, 8.745], [2.161, 3.626, 11.15], [4.138, 5.215, 8.208], [7.196, 8.347, 5.934], [4.262, 6.769, 10.729], [6.669, 8.256, 11.241], [2.827, 9.718, 10.026], [0.777, 4.372, 11.823], [2.045, 8.661, 9.085], [6.013, 5.45, 15.227], [1.435, 9.415, 7.785], [3.192, 10.084, 5.897], [8.231, 4.339, 5.245], [1.743, 7.604, 15.368], [5.116, 2.912, 7.671], [6.744, 0.899, 8.46], [8.342, 6.947, 9.697], [7.1, 5.345, 5.927], [7.702, 2.66, 6.972], [7.386, 6.855, 8.43], [3.088, 7.52, 8.557], [7.171, 6.848, 5.246], [2.023, 2.616, 9.831], [5.314, 7.534, 11.743], [2.91, 6.542, 15.7], [1.123, 4.179, 13.383], [3.983, 0.251, 9.553], [8.16, 8.292, 10.618], [4.815, 10.485, 12.321], [1.708, 10.411, 6.529], [7.702, 8.119, 7.463], [9.097, 1.572, 5.156], [3.443, 3.374, 18.894], [1.055, 8.13, 12.817], [4.488, 10.1, 8.126], [6.295, 1.896, 7.269], [2.43, 5.011, 15.889], [3.384, 0.605, 12.844], [5.653, 8.899, 5.952], [4.717, 10.113, 6.517], [10.487, 3.394, 6.459], [6.014, 9.817, 17.35], [4.299, 6.581, 9.084], [0.885, 8.056, 10.031], [4.714, 5.921, 23.844], [8.821, 5.551, 19.569], [2.444, 0.91, 16.182], [6.152, 9.424, 22.317], [0.466, 4.239, 15.521], [4.004, 1.977, 15.372], [7.369, 7.441, 17.819], [9.65, 0.926, 19.726], [0.57, 9.022, 18.29], [3.84, 9.884, 15.671], [3.519, 2.461, 20.209], [6.567, 9.256, 20.21], [2.272, 5.923, 23.792], [0.902, 2.423, 22.312], [9.964, 9.423, 23.843], [5.038, 0.674, 22.026], [8.023, 8.089, 15.346], [0.034, 4.28, 19.43], [6.342, 2.369, 20.153], [10.287, 7.673, 22.029], [6.186, 0.479, 19.396], [5.039, 7.672, 22.03], [2.733, 2.205, 17.885], [10.288, 4.174, 22.028], [8.121, 9.279, 17.019], [2.272, 2.424, 23.785], [5.998, 0.385, 13.288], [8.818, 4.172, 23.421], [6.155, 2.423, 22.322], [7.1, 4.194, 19.518], [9.964, 5.923, 23.843], [4.177, 8.898, 17.714], [7.987, 0.641, 18.472], [5.038, 4.172, 22.029], [2.314, 0.671, 21.83], [6.338, 5.954, 20.174], [0.903, 5.924, 22.317], [2.272, 9.427, 23.79], [3.566, 4.171, 23.418], [7.523, 2.426, 23.799], [7.566, 4.169, 21.836], [4.496, 8.794, 12.457], [2.644, 6.563, 19.683], [7.837, 7.383, 19.759], [7.566, 0.678, 21.837], [0.751, 2.312, 20.16], [7.565, 7.673, 21.836], [4.713, 9.422, 23.841], [3.566, 0.671, 23.415], [9.784, 5.881, 15.252], [6.152, 5.922, 22.319], [4.866, 3.924, 18.368], [3.567, 7.671, 23.419], [7.523, 9.426, 23.79], [10.076, 8.822, 16.622], [2.316, 4.175, 21.831], [0.923, 9.922, 20.159], [8.817, 7.672, 23.419], [9.966, 2.422, 23.841], [10.287, 0.672, 22.025], [9.167, 8.908, 19.122], [8.904, 2.886, 19.406], [4.713, 2.42, 23.844], [4.082, 7.84, 19.357], [1.592, 7.377, 18.307], [2.447, 0.877, 19.616], [7.523, 5.924, 23.792], [9.376, 2.994, 15.223], [4.257, 0.083, 19.154], [2.315, 7.673, 21.835], [0.903, 9.423, 22.316], [8.818, 0.672, 23.42], [5.805, 0.5, 15.374], [10.481, 4.063, 17.479], [5.162, 3.708, 16.278], [1.202, 10.311, 14.859], [6.46, 2.161, 16.409], [3.956, 7.106, 16.787], [4.471, 4.141, 13.731], [2.344, 10.001, 17.779], [2.428, 4.634, 18.994], [9.967, 1.12, 14.416], [1.409, 2.327, 15.113], [3.778, 6.663, 14.262], [8.46, 2.4, 17.058], [7.789, 6.104, 16.202], [7.369, 4.335, 17.51], [10.181, 7.888, 14.734], [0.088, 0.746, 18.048], [8.333, 0.377, 15.707], [2.683, 9.029, 13.922], [2.939, 2.728, 13.542]]}, "structure_after_r2SCAN": {"cell_angstrom": [10.5, 10.5, 29.0], "elements": "Si O O O O O O O O O Si O Si O O Si Si Si O O O O Si O O O O O Si O O Si O O O Si Si O O O O O O O O Si O Si O O Si Si Si O Si Si Si Si O O Si O O Si O O O Si O O Si O O O Hf Hf Hf O O Hf Hf O O O O Hf O O O Hf O O Hf O O O Hf O O Hf Hf Hf O Hf O O O O Hf O Hf O O O Hf Hf O O O O Hf O Hf O Hf O O O O Hf O O O O O O O Hf O O O O Hf Hf Lu O Lu O O O O O O Lu O O Lu Lu O Lu O O Lu Lu", "tags": "10111111100010110000100100100100111111000100100010111111100011001100011121121111111122221112121212122121122122222111212221212212122211211121122211111111111111111111", "positions_angstrom": [[5.079, 5.465, 13.815], [1.604, 3.578, 8.566], [8.892, 1.591, 9.71], [0.905, 1.498, 10.173], [10.038, 3.428, 11.249], [8.322, 9.601, 9.698], [9.807, 0.987, 12.259], [5.878, 6.283, 12.668], [5.109, 0.192, 10.695], [5.848, 6.997, 8.929], [1.526, 3.075, 7.033], [8.261, 9.441, 5.302], [9.964, 1.816, 10.91], [1.726, 1.472, 6.968], [9.357, 8.018, 11.69], [0.394, 7.453, 11.421], [8.939, 3.014, 5.948], [4.393, 4.19, 6.975], [9.164, 0.213, 7.425], [5.529, 4.785, 5.917], [3.38, 1.746, 9.481], [5.599, 0.946, 6.13], [9.341, 0.075, 5.807], [0.508, 5.832, 11.385], [7.541, 5.536, 7.486], [2.897, 3.779, 6.369], [0.844, 5.699, 20.195], [0.413, 10.182, 5.545], [8.28, 0.438, 8.745], [2.167, 3.59, 11.11], [4.138, 5.215, 8.208], [7.196, 8.347, 5.934], [4.259, 6.732, 10.711], [6.69, 8.222, 11.215], [2.814, 9.701, 10.018], [0.789, 4.3, 11.802], [2.051, 8.641, 9.069], [6.052, 5.248, 15.103], [1.435, 9.415, 7.785], [3.192, 10.084, 5.897], [8.231, 4.339, 5.245], [1.788, 7.386, 15.268], [5.116, 2.912, 7.671], [6.744, 0.899, 8.46], [8.362, 6.934, 9.676], [7.1, 5.345, 5.927], [7.702, 2.66, 6.972], [7.386, 6.855, 8.43], [3.112, 7.529, 8.524], [7.171, 6.848, 5.246], [2.031, 2.586, 9.807], [5.349, 7.466, 11.713], [2.96, 6.324, 15.584], [1.152, 4.087, 13.348], [3.978, 0.23, 9.552], [8.18, 8.278, 10.603], [4.846, 10.405, 12.28], [1.708, 10.411, 6.529], [7.702, 8.119, 7.463], [9.097, 1.572, 5.156], [3.498, 3.105, 18.818], [1.103, 8.003, 12.741], [4.488, 10.1, 8.126], [6.295, 1.896, 7.269], [2.501, 4.785, 15.769], [3.423, 0.532, 12.778], [5.653, 8.899, 5.952], [4.717, 10.113, 6.517], [10.487, 3.394, 6.459], [6.077, 9.588, 17.245], [4.301, 6.577, 9.075], [0.893, 7.978, 9.971], [4.789, 5.629, 23.725], [8.886, 5.292, 19.462], [2.498, 0.722, 16.093], [6.228, 9.132, 22.198], [0.496, 4.043, 15.464], [4.052, 1.836, 15.29], [7.427, 7.218, 17.711], [9.731, 0.644, 19.607], [0.65, 8.761, 18.157], [3.908, 9.713, 15.574], [3.584, 2.187, 20.125], [6.638, 8.972, 20.082], [2.347, 5.631, 23.674], [0.977, 2.131, 22.193], [10.04, 9.131, 23.725], [5.113, 0.382, 21.907], [8.074, 7.87, 15.239], [0.095, 4.008, 19.35], [6.407, 2.098, 20.032], [10.362, 7.381, 21.91], [6.262, 0.21, 19.289], [5.114, 7.38, 21.911], [2.8, 1.945, 17.805], [10.363, 3.882, 21.909], [8.184, 9.052, 16.923], [2.347, 2.131, 23.666], [6.064, 0.26, 13.214], [8.893, 3.88, 23.302], [6.23, 2.131, 22.203], [7.171, 3.933, 19.425], [10.04, 5.63, 23.724], [4.237, 8.669, 17.607], [8.056, 0.38, 18.359], [5.113, 3.88, 21.91], [2.389, 0.379, 21.711], [6.407, 5.69, 20.059], [0.978, 5.632, 22.199], [2.347, 9.135, 23.671], [3.641, 3.878, 23.299], [7.598, 2.134, 23.681], [7.641, 3.876, 21.718], [4.519, 8.717, 12.417], [2.688, 6.294, 19.557], [7.906, 7.128, 19.65], [7.641, 0.386, 21.718], [0.815, 2.028, 20.05], [7.64, 7.381, 21.717], [4.788, 9.13, 23.722], [3.641, 0.379, 23.296], [9.824, 5.676, 15.193], [6.227, 5.63, 22.2], [4.911, 3.682, 18.299], [3.642, 7.379, 23.3], [7.598, 9.134, 23.671], [10.133, 8.625, 16.498], [2.391, 3.882, 21.712], [0.996, 9.642, 20.027], [8.892, 7.38, 23.301], [10.041, 2.129, 23.722], [10.362, 0.38, 21.907], [9.243, 8.66, 19.001], [8.964, 2.621, 19.287], [4.788, 2.128, 23.725], [4.094, 7.606, 19.234], [1.62, 7.086, 18.177], [2.529, 0.595, 19.528], [7.598, 5.632, 23.673], [9.417, 2.792, 15.141], [4.328, -0.187, 19.06], [2.39, 7.38, 21.716], [0.978, 9.131, 22.197], [8.894, 0.38, 23.301], [5.892, 0.305, 15.308], [10.538, 3.826, 17.401], [5.225, 3.521, 16.217], [1.254, 10.125, 14.781], [6.492, 1.946, 16.389], [4.015, 6.884, 16.66], [4.533, 3.997, 13.502], [2.405, 9.755, 17.659], [2.471, 4.355, 18.889], [10.018, 0.926, 14.339], [1.439, 2.146, 15.039], [3.821, 6.477, 14.144], [8.516, 2.181, 16.985], [7.829, 5.877, 16.104], [7.416, 4.12, 17.404], [10.208, 7.671, 14.637], [0.153, 0.505, 17.922], [8.352, 0.17, 15.598], [2.734, 8.85, 13.878], [2.98, 2.608, 13.504]]}, "run_times": ["melt and quench of 2 cells with the learned potential PET-MAD, 64 runs (164 atoms): 2,737 to 4,659 s each on 4 vCPUs (AMD EPYC, Intel Xeon).", "r²SCAN relaxation, 128 runs (164 atoms): 130 to 1,307 s each on 16 vCPUs (AMD EPYC, Intel Xeon).", "HSE06 single point, 4 runs (164 atoms): 473 to 563 s each on 16 vCPUs (AMD EPYC)."]}